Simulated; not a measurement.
{"formula": "YTi2Sn", "space_group": "Cmcm", "property": "electric field gradients and quadrupole couplings", "method": {"name": "r²SCAN", "program": "dft", "known_error": "In our tests on 74 crystals, none a known magnet or with a U, 83 quadrupole couplings lay typically 10% from the measured ones, but small ones can be far off, and in four salts with nearly degenerate d orbitals Fe's Mössbauer splittings were mostly 1.6 to 3 times too large."}, "notes": ["The gradients are for atoms at rest. Vzz is the tensor's principal value of largest size. A coupling is the size of eQVzz/h, for the isotope's tabulated quadrupole moment Q (Stone, IAEA, INDC(NDS)-0833, 2021). A site's number counts its element's sites in the structure's order.", "Spin–orbit coupling is left out, which can move the gradients at and beside Sn. In our tests it moved some heavy elements' by next to nothing, and Bi's in Bi₂Se₃ by over half.", "The gradients are those of the magnetic state, whose order, uneven filling of the orbitals or slight distortion can give a site a gradient or an asymmetry that the structure's symmetry forbids. Where it makes a site's atoms differ, the largest is given. An NQR line leaves out the hyperfine field of that order, which would split it."], "caution": "Some of these results are doubtful; see the notes after them.", "values": {"sites": {"Y": {"Vzz_1e21_V_per_m2": -0.99, "asymmetry": 0.09}, "Ti1": {"Vzz_1e21_V_per_m2": -0.89, "asymmetry": 0.59, "Vzz_axis": "along b", "isotope": "49Ti", "quadrupole_coupling_size_MHz": 5.34, "highest_NQR_line_MHz": 1.1}, "Ti2": {"Vzz_1e21_V_per_m2": -0.61, "asymmetry": 0.81, "Vzz_axis": "along b", "isotope": "49Ti", "quadrupole_coupling_size_MHz": 3.62, "highest_NQR_line_MHz": 0.722}, "Sn": {"Vzz_1e21_V_per_m2": 3.46, "asymmetry": 0.07}}}, "structure": {"cell": {"a": 4.208, "b": 20.285, "c": 4.209}, "sites": [["Y", "4c", 0, 0.1894, 0.25], ["Ti", "4c", 0, 0.5466, 0.25], ["Ti", "4c", 0, 0.9535, 0.25], ["Sn", "4c", 0, 0.3502, 0.25]], "relaxed_in": "r²SCAN", "starting_structure": "a guess, made by putting other elements into another crystal's structure, and relaxing or resizing it with learned potentials"}, "ground_state": {"method": "r²SCAN", "program": "dft", "energy_above_hull_meV_per_atom": 1, "magnetic_order": "ferromagnetic", "kind_of_order_is_decided_in_this_method": false}, "notes_on_the_results": {"notes": ["At Y and Sn, a coarser mesh of k-points may change the gradient by up to a quarter, or by 0.04 × 10²¹ V/m² where it is small.", "Where the asymmetry is near 1, Vzz's sign and axis say little.", "The remaining notes are on the crystal's structure and ground state.", "The magnetic order is undecided, since a rougher run with opposed spins, which are slight within the atomic spheres, ended near or below parallel spins and wasn't followed up. DFT often gives a metal weak moments that the real one lacks, so this one's may not be real."]}, "run_times": {"this_property": ["r²SCAN single point with electric field gradients, 2 runs (8 atoms, spin-polarised): 57 s (1,200 k-points) and 90 s (2,080 k-points) on 16 vCPUs (AMD EPYC)."]}}